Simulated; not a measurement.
{"formula": "La2MgCrO6", "space_group": "P-1", "property": "band gap and magnetic moments under pressure", "method": {"name": "r²SCAN+U (U = 1 eV on Cr), from cells of slightly less and more volume with the shape and atoms relaxed, at 0 K", "program": "dft", "known_error": "In our tests of r²SCAN on nine mostly stiff crystals without moments, the gap's dE/d ln V was on average 1.0 eV from the measured one and its dE/dP 7 meV per GPa, though a soft crystal's error per GPa can be many times that, and those tests say nothing of a magnet's slopes."}, "notes": ["The remaining notes are on the crystal's structure and ground state.", "r²SCAN+U can choose the wrong magnetic order, or give one to a crystal that really has none.", "With a U, an order of the d orbitals can distort a crystal far more than it really does."], "caution": "Some of these results are doubtful; see the notes after them.", "values": {"gap_slope_with_pressure_meV_per_GPa": -3.5, "gap_slope_with_log_volume_eV": 0.58, "least_direct_gap_slope_with_log_volume_eV": 0.58, "log_moment_slope_with_log_volume": 0.33, "hydrostatic_bulk_modulus_GPa": 164}, "structure": {"cell": {"a": 5.44, "b": 5.469, "c": 5.502, "alpha": 60.39, "beta": 60.67, "gamma": 89.81}, "sites": [["La", "2i", 0.2437, 0.743, 0.5056], ["Mg", "1a", 0, 0, 0], ["Cr", "1e", 0.5, 0.5, 0], ["O", "2i", 0.2147, 0.2995, 0.0047], ["O", "2i", 0.2215, 0.2982, 0.4896], ["O", "2i", 0.334, 0.8133, 0.9313]], "relaxed_in": "r²SCAN+U (U = 1 eV on Cr)", "starting_structure": "a calculated one from the Materials Project"}, "ground_state": {"method": "r²SCAN+U", "program": "dft", "energy_above_hull_meV_per_atom": 0, "band_gap_eV": 0.83, "magnetic_order": "antiferromagnetic"}, "notes_on_the_results": {"notes": ["With 2% less and more volume (steps of 0.02 in ln V), and the shape and atoms relaxed, in the same magnetic order, the pressure changes by +3.44 and −3.14 GPa, which is a bulk modulus of 164 GPa. Each 1% of volume changes a by 0.33%, b by 0.37% and c by 0.34%, and the angles too.", "The r²SCAN+U gap changes by −12 meV when squeezed and by +11 meV when stretched, so dE/d ln V is 0.58 eV and dE/dP is −3.5 meV per GPa.", "The gap stays direct, so the least direct gap has nearly the same slope.", "The integral of the spin density's size, which is 0.23 μB per atom, changes by −0.65% when squeezed and by +0.68% when stretched, so d ln m/d ln V is 0.33.", "A slope of under 1 eV in the volume is within the method's error, so even its sign is unsure.", "The remaining notes are on the crystal's structure and ground state.", "The crystal's relaxation began in space group R-3 with 10 atoms in the primitive cell, and didn't keep that symmetry.", "In our tests on oxides of tetravalent or pentavalent Cr, so narrow a gap in r²SCAN with a U was typically a quarter of HSE06's. So it may be several times too narrow, though the only one that we could set against measurement was too wide."]}, "run_times": {"this_property": ["r²SCAN+U relaxation in a fixed cell, 11 runs (20 atoms, 168 k-points, spin-polarised): from 22 s (2 steps) to 2.0 min (5 steps) on 16 vCPUs, summing to 12 min.", "r²SCAN+U single point with band energies, 3 runs (20 atoms, 168 k-points, spin-polarised): from 23 s (bands at 96 k-points) to 39 s (bands at 64 k-points) on 16 vCPUs, summing to 86 s.", "Together these used 3.6 vCPU-hours."]}}